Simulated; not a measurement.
{"formula": "Cu3SbSe3", "space_group": "Pnma", "property": "point defect", "of": {"defect": "Co on Cu's site", "site": ["Cu", "4c", 0.209, 0.25, 0.0532]}, "method": {"name": "r²SCAN supercell at one k-point, searched from several starting structures in PBEsol, corrected for its size, and set against HSE06's band edges", "program": "VASP 6.6.1, with our DFT code for the band edges and the permittivity, and pydefect 0.10.1 for the correction", "known_error": "Twenty-nine levels of Ti to Cu, nearly all in tetrahedral semiconductors, were 0.2 eV from measured ones on average, but both in gaps of over 3.5 eV were 0.8 too high; formation energies were 0.5 eV off for Schottky and Frenkel pairs, nearly all in halides, and a like calculation of neutral oxygen vacancies was 0.8 eV off."}, "notes": ["The remaining notes are on the crystal's structure and ground state.", "r²SCAN puts Cu's and Ag's filled d levels too high, so such a compound's gap is typically 0.6 to 1.1 eV too narrow, and can close."], "caution": "Some of these results are doubtful; see the notes after them.", "structure": {"cell": {"a": 8.017, "b": 10.604, "c": 6.829}, "sites": [["Cu", "4c", 0.209, 0.25, 0.0532], ["Cu", "8d", 0.1034, 0.0508, 0.2269], ["Sb", "4c", 0.2472, 0.25, 0.6165], ["Se", "4c", 0.0089, 0.25, 0.3555], ["Se", "8d", 0.1576, 0.0598, 0.8449]], "relaxed_in": "r²SCAN", "starting_structure": "a measured one from the Crystallography Open Database"}, "values": {"host_band_gap_eV": 1.32, "stable_charges": [0, -1, -2], "transition_levels": [{"charges": "0/-1", "above_valence_band_eV": 1.05, "below_conduction_band_eV": 0.27}, {"charges": "-1/-2", "above_valence_band_eV": 1.23, "below_conduction_band_eV": 0.08}], "formation_energy_with_fermi_level_at_valence_band_top_eV": {"0": 0.78, "-1": 1.83, "-2": 3.06}, "formation_energy_with_fermi_level_in_mid_gap_eV": 0.78, "growth_for_these_energies": {"favours_the_defect": "most", "chemical_potentials_from_elements_at_0_K_eV": {"Co": -0.43, "Cu": 0.0}, "in_equilibrium_with": ["the phases into which the crystal would decompose, in its place", "elemental Cu", "solid Cu₃Se₂ from the Materials Project", "solid CuSbSe₂ from the Materials Project", "solid CoSb₃ from the Materials Project"]}, "unpaired_electrons": {"0": 2, "-1": 1, "-2": 0}, "capture_of_a_carrier": {"charge_before": -1, "captures": "hole", "zero_phonon_line_eV": 1.05, "relaxation_energy_eV": 0.24, "mean_phonon_energy_meV": 20, "huang_rhys_factor": 11.8, "classical_barrier_to_nonradiative_capture_eV": 0.7, "emission_peak_if_radiative_eV": 0.81, "emission_width_at_300_K_eV": 0.27}}, "ground_state": {"method": "r²SCAN", "program": "our DFT code", "energy_above_hull_meV_per_atom": 31, "magnetic_order": "none"}, "notes_on_the_results": {"notes": ["Charges from +4 to −2 were calculated, in a supercell of 56 atoms whose images lie 10.5 Å apart. There, at one mean-value k-point, away from Γ, VASP relaxed 40 defect structures with PBEsol, and then, with r²SCAN, the best at each charge that the defect held. A relaxation stops, often at its first step in the second functional, once it is predicted to gain under 4 meV more in the first or 8 meV in the second, and that gain is counted. One that runs out of steps may have up to 50 meV left. The size correction (after Kumagai and Oba) uses a static permittivity of 12.2 to 18.9 by axis. Of two sites it is on the one that is lowest at a charge of +2, by 0.02 eV in PBEsol. Its other charges were started only there, and on another site its levels may differ.", "Aligned by the mean electrostatic potential, HSE06's valence-band top lies 0.57 eV below r²SCAN's, and its conduction-band bottom 0.02 eV above r²SCAN's, whose gap is 0.73 eV with the supercell's settings. These values leave out spin–orbit coupling, which narrows the ground state's gap by 0.03 eV. Unless it is said below, a deep level stays put while those edges move, so its depth changes by that edge's shift.", "At a charge of 0, with two unpaired electrons and 86% of the atoms' spin on one Co, it has 3 Se at 2.41 to 2.63 Å, 2 Sb at 2.57 to 2.69 Å and 2 Cu at 2.62 to 2.67 Å, where Cu had 4 Se at 2.48 to 2.61 Å, 2 Cu at 2.57 Å and 1 Sb at 3.00 Å (of which 1 Se is now 3.58 Å away), and lies 1.2 Å off the site. At a charge of −1, with one unpaired electron and 80% of the atoms' spin on one Co, it has 3 Se at 2.37 to 2.75 Å, 2 Sb at 2.48 to 2.51 Å and 2 Cu at 2.71 Å, where Cu had 4 Se at 2.48 to 2.61 Å, 2 Cu at 2.57 Å and 1 Sb at 3.00 Å (of which 1 Se is now 3.80 Å away), and lies 1.3 Å off the site. At a charge of −2, it has 3 Se at 2.36 to 2.84 Å, 2 Sb at 2.39 to 2.47 Å and 2 Cu at 2.67 to 2.74 Å, where Cu had 4 Se at 2.48 to 2.61 Å, 2 Cu at 2.57 Å and 1 Sb at 3.00 Å (of which 1 Se is now 3.75 Å away), and lies 1.3 Å off the site.", "These energies put the crystal 31 meV per atom above its competing phases of other formulas, so it is taken as level with them, which narrows the chemical potentials' range or fixes them.", "At a charge of −1 the defect can capture a hole from the valence-band top, which frees 1.05 eV. The atoms then move, by 3.1 amu^½ Å in mass-weighted distance, and give 0.24 eV to phonons, so the emission peaks at 0.81 eV. Of that relaxation, 0.03 eV is the correction for the cell's size, mostly for the ions' polarisation beyond it. The motion and its forces are only those within the cell. By the forces that set off that motion, the phonons' mean energy is 20 meV, and so the Huang–Rhys factor is 12. That makes the band 0.16 eV wide at half its height in the cold, and 0.27 eV at 300 K. The two states' parabolas cross 0.70 eV up, which is the classical barrier to capture without light. Any error in HSE06's gap passes into these energies. Stiff modes rule the phonons' mean energy, so the Huang–Rhys factor is a lower bound. This isn't the light of a transition within Co's own d or f shells, which wasn't calculated. In our tests in GaN, this method's emission peaks were 0.15 to 0.9 eV too low.", "Where Co has a partly filled d or f shell, its levels are less sure, since r²SCAN misplaces such a shell. That near the conduction-band bottom, and at so high a charge, (−1/−2) may not lie in the gap at all, given the error of the correction for the cell's size.", "These numbers aren't settled, and are only for information. With the Fermi level at the valence-band top, the formation energy came out at 3.57 eV at a charge of +2.", "With the Fermi level at the valence-band top, the formation energy is 3.97 eV at a charge of +4. By these runs that charge is never stable, and in a larger cell the defect may not keep it.", "The charge −1 is stable by only 0.09 eV, which is within this method's error, so it may not be stable at all. Only the nearest neighbours are listed, so longer bonds may be left out."]}, "run_times": {"this_property": ["Our DFT code, HSE06 single point with band energies (28 atoms, 36 k-points, bands at 4 k-points): 9.9 min on 32 vCPUs (AMD EPYC).", "Our DFT code, r²SCAN single point with band energies (28 atoms, 54 k-points, bands at 4 k-points): 16 s on 16 vCPUs (AMD EPYC).", "Our DFT code, r²SCAN DFPT Γ-point phonons, permittivity and Born charges with their ground state (28 atoms, 54 k-points, further k-points of its own for the field's response): 7.7 min on 16 vCPUs (AMD EPYC).", "pydefect, finite-size charge corrections, 41 runs: 2 to 4 s each on 4 vCPUs (Intel Xeon), summing to 97 s.", "Its runs, timed or not, include those on the perfect crystal, and any on an element, but not those behind its hull of competing phases."]}}